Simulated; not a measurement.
{"formula": "SrRh2GaGe", "space_group": "P4/nmm", "property": "orbital make-up of the electronic states", "method": {"name": "r²SCAN, with Löwdin's projections of the states", "program": "our DFT code", "known_error": "In our tests on 61 crystals, our DFT code and VASP agreed within 0.05 eV on a centre and 1 point on a share nine times in ten, but another choice of orbitals often changes a share by 10 to 60% of itself, and typically moves a centre by 0.1 eV, or by 0.3 for an early metal's d and 0.7 for a metal's p."}, "notes": ["Our DFT code projects the states on free atoms' orbitals, made orthogonal by Löwdin's method, and our own script averages over energy, so counts and shares are approximate.", "A shell's centre is the mean energy of the middle 80% of its filled states, over all its element's atoms, and its marks are the means around their 10% and 90% points. Its count includes its share of the bonds, so a formally empty shell has one too.", "Energies are from the Fermi level, and states are counted down to −12 eV, or −17 for Ga 4s, Ga 4p, Ge 4s and Ge 4p. A shell may have gaps between its marks, so its centre is a mean and needn't be a level. Weight in a distant band can pull a mark far out, and the centre too.", "Densities of states are of both spins, and are converged to about 5%, except beside narrow peaks and in dips. Those at the Fermi level are averaged over about 0.1 eV, so beside a steep edge they take in its tail.", "The rest of the states lies in shells that aren't named, such as most elements' outer s, or in no orbital, as between the atoms. Most metals' empty p shells aren't projected on, so their neighbours' counts and shares take in part of that weight.", "The empty d shell of Sr is projected on for the shares, and not for the counts.", "The d shell of Sr is wide enough to take in part of the neighbours' states, so its weight at the Fermi level can be too high."], "values": {"filled_shells": {"Rh 4d": {"electrons_per_atom": 8.5, "centre_eV": -2.65, "lower_mark_eV": -4.5, "upper_mark_eV": -1.4}, "Ga 4s": {"electrons_per_atom": 1.2, "centre_eV": -6.72, "lower_mark_eV": -8.7, "upper_mark_eV": -2.4}, "Ga 4p": {"electrons_per_atom": 2.1, "centre_eV": -3.25, "lower_mark_eV": -7.0, "upper_mark_eV": -0.6}, "Ge 4s": {"electrons_per_atom": 1.5, "centre_eV": -9.3, "lower_mark_eV": -10.0, "upper_mark_eV": -5.2}, "Ge 4p": {"electrons_per_atom": 2.9, "centre_eV": -3.5, "lower_mark_eV": -5.0, "upper_mark_eV": -0.9}}, "states_at_the_fermi_level_per_eV_per_atom": 0.4, "mean_states_per_eV_per_atom_in_ranges_from_the_fermi_level": {"−1.5 to 0 eV": 0.44, "−0.3 to 0 eV": 0.38, "0 to 0.3 eV": 0.45, "0 to 1.5 eV": 0.53}, "shares_at_the_fermi_level_percent": {"Rh 4d": 36, "Ga 4p": 21, "Sr 4d": 17, "Ge 4p": 13, "Ga 4s": 3, "Ge 4s": 2, "the rest": 7}, "states_at_the_fermi_level_per_eV_per_atom_of_its_element": {"Sr 4d": 0.33, "Rh 4d": 0.36, "Ga 4s": 0.064, "Ga 4p": 0.42, "Ge 4s": 0.044, "Ge 4p": 0.26}}, "structure": {"origin_choice": 2, "cell": {"a": 4.254, "c": 10.336}, "sites": [["Sr", "2c", 0.25, 0.25, 0.2487], ["Rh", "2a", 0.75, 0.25, 0], ["Rh", "2c", 0.25, 0.25, 0.6316], ["Ga", "2b", 0.75, 0.25, 0.5], ["Ge", "2c", 0.25, 0.25, 0.8766]], "relaxed_in": "r²SCAN", "starting_structure": "a calculated one from the Open Quantum Materials Database"}, "ground_state": {"method": "r²SCAN", "program": "our DFT code", "energy_above_hull_meV_per_atom": 24, "magnetic_order": "none"}, "notes_on_the_results": {"notes": ["Within 1.5 eV of the Fermi level the density of states, per eV and atom and averaged over about 0.1 eV, is highest (0.77) at +0.65 eV. Within 1.5 eV of the Fermi level it is lowest (0.32) at −0.50 eV."]}, "run_times": {"this_property": ["Our DFT code, r²SCAN single point with density of states, 2 runs (10 atoms, 256 k-points, 1,792-point k-mesh for the density of states): 22 to 25 s each on 16 vCPUs.", "Of these, the runs added for the analysis of the shells (methods run: r²SCAN) used 5.9 vCPU-minutes.", "Of these, the runs added for the analysis of the Fermi level (methods run: r²SCAN) used 6.7 vCPU-minutes.", "A calculation may also rest on runs that weren't added for it."]}}